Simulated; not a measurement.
{"formula": "C10H8N2S2", "space_group": "P2_1/c", "property": "electric field gradients and quadrupole couplings", "method": {"name": "r²SCAN+rVV10", "program": "dft", "known_error": "In our tests on 74 crystals, 83 quadrupole couplings of various elements lay typically 10% from the measured ones, and within 25% four times in five, though small ones can be far off."}, "notes": ["The gradients are for atoms at rest. Vzz is the tensor's principal value of largest size. A coupling is the size of eQVzz/h, for the isotope's tabulated quadrupole moment Q (Stone, IAEA, INDC(NDS)-0833, 2021). A site's number counts its element's sites in the structure's order.", "Our tests had no ²H, and no ¹⁴N in a molecule. Where water or a CH₃, NH₃ or NH₄ group turns, a measured coupling is an average, and can be far smaller.", "The remaining notes are on the crystal's structure and ground state.", "In a crystal of molecules, the gap in r²SCAN+rVV10 was typically 35 to 45% narrower than by G₀W₀ in our tests."], "caution": "Some of these results are doubtful; see the notes after them.", "structure": {"cell": {"a": 8.197, "b": 6.491, "c": 9.353, "beta": 112.56}, "sites": [["C", "4e", 0.0345, 0.2073, 0.4641], ["C", "4e", 0.0864, 0.6674, 0.9676], ["C", "4e", 0.1182, 0.0382, 0.4324], ["C", "4e", 0.2865, 0.7354, 0.8688], ["C", "4e", 0.4088, 0.6455, 0.3172], ["H", "4e", 0.0616, 0.1365, 0.9383], ["H", "4e", 0.36, 0.488, 0.2904], ["H", "4e", 0.4186, 0.7145, 0.2146], ["H", "4e", 0.4581, 0.1405, 0.0921], ["N", "4e", 0.1845, 0.6843, 0.4307], ["S", "4e", 0.2721, 0.0335, 0.3474]], "relaxed_in": "r²SCAN+rVV10", "starting_structure": "a measured one from the Crystallography Open Database"}, "values": {"sites": {"C1": {"Vzz_1e21_V_per_m2": 2.35, "asymmetry": 0.37}, "C2": {"Vzz_1e21_V_per_m2": -1.97, "asymmetry": 0.4}, "C3": {"Vzz_1e21_V_per_m2": -2.35, "asymmetry": 0.18}, "C4": {"Vzz_1e21_V_per_m2": -2.71, "asymmetry": 0.33}, "C5": {"Vzz_1e21_V_per_m2": 1.12, "asymmetry": 0.22}, "H1": {"Vzz_1e21_V_per_m2": 2.69, "asymmetry": 0.08, "isotope": "2H", "quadrupole_coupling_size_MHz": 0.186, "highest_NQR_line_MHz": 0.143}, "H2": {"Vzz_1e21_V_per_m2": 2.79, "asymmetry": 0.03, "isotope": "2H", "quadrupole_coupling_size_MHz": 0.193, "highest_NQR_line_MHz": 0.146}, "H3": {"Vzz_1e21_V_per_m2": 2.78, "asymmetry": 0.04, "isotope": "2H", "quadrupole_coupling_size_MHz": 0.192, "highest_NQR_line_MHz": 0.146}, "H4": {"Vzz_1e21_V_per_m2": 2.73, "asymmetry": 0.03, "isotope": "2H", "quadrupole_coupling_size_MHz": 0.189, "highest_NQR_line_MHz": 0.143}, "N": {"Vzz_1e21_V_per_m2": -7.53, "asymmetry": 0.04, "Vzz_axis": "at 55° to its shortest bond (to C)", "isotope": "14N", "quadrupole_coupling_size_MHz": 3.72, "highest_NQR_line_MHz": 2.83}, "S": {"Vzz_1e21_V_per_m2": 16.4, "asymmetry": 0.81, "isotope": "33S", "quadrupole_coupling_size_MHz": 27.5, "highest_NQR_line_MHz": 15.1}}}, "ground_state": {"method": "r²SCAN+rVV10", "program": "dft", "energy_above_hull_meV_per_atom": 184, "magnetic_order": "none"}, "notes_on_the_results": {"notes": ["Among the atoms of N, Vzz lies along 2 different directions.", "By Löwdin's projections, N's p orbital along the axis of Vzz holds 1.56 electrons, and the two across it 1.17 each on average. These counts move charge from anions to cations, so they compare only between sites with like neighbours, and to about 0.03 electron. In our tests such counts followed large changes of a gradient, but not always those of about 10%.", "Where the asymmetry is near 1, Vzz's sign and axis say little.", "The remaining notes are on the crystal's structure and ground state.", "Its cell's c ends 7% shorter than in the measured structure from which it began. The calculation leaves out thermal and zero-point expansion."]}, "run_times": {"this_property": ["r²SCAN+rVV10 single point with electric field gradients (44 atoms, 90 k-points): 16 s on 16 vCPUs (Intel Xeon).", "r²SCAN+rVV10 single point (44 atoms, 90 k-points): 20 s on 16 vCPUs (Intel Xeon).", "Together these used 9.6 vCPU-minutes."]}}